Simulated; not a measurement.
{"material": "amorphous SiO₂/largely crystalline HfO₂ with an oxide layer of 50% Ta and 50% Y", "family": "dipole layers between amorphous silica and largely crystalline hafnia", "design": {"dopant": "Y", "codopant": "Ta", "share": 50}, "added_cations_1e14_per_cm2": {"Ta": 3.63, "Y": 3.63}, "method": "Learned potentials made this structure. NEP89 quenched the two films, and PET-MAD relaxed them, and then, with every mass set to 25 u, melted the middle of the stack at 5000 K, held it at 3200 K for 4.5 ps, cooled it to 1400 K in 9 ps and then to 100 K, and relaxed it. r²SCAN at 500 eV (PAW, Γ point, dipole correction) then relaxed it for up to 12 steps, towards 0.12 eV/Å. Atoms tagged 0 stayed where the potentials put them, and those tagged 2 moved as one body. The undoped stacks' and crystalline oxides' values were calculated beforehand in the DFT code, with the same PAW files. A threshold shift is the vacuum step of a blank, which is the same stack with a layer of HfO₂, less this stack's.", "check_against_measurements": "This method missed its check: for six elements, differences between mean shifts were 0.32 V off, where 0.25 was allowed and predicting no change gives 0.44. That supports a large change's direction, and not its size. The other quantities are unchecked. Measured with Y alone, in other stacks: −0.14 V for 0.1 nm of its oxide, and −0.22 V for 0.7 nm (Zheng et al., IEEE Transactions on Electron Devices, 2022).", "limits": "There is no silicon channel, gate metal or fixed charge, and the layer was put at the interface by hand. The potentials have no explicit long-range electrostatics. PET-MAD's energies favour large dipoles more than r²SCAN's do, so it probably exaggerates differences between layers. The slab's free faces can set its gap. The melt's height is fixed by an assumed volume for each oxide, which the added thickness mostly repeats.", "note": "This is one small glass. Its step scatters from glass to glass by 0.6 to 1.2 V, depending on the layer, so only the mean of many is a prediction. A state's shares are as the DFT code divides it among the atoms, and another division would give other shares.", "zero_of_the_shifts": "The blank only adds HfO₂ to HfO₂, which should shift nothing, yet its vacuum step lies 0.26 ± 0.05 V from that of the stack with no layer, for an unknown cause. So the zero of these shifts is unsure by about that much, and those from the blank were mostly more negative than the measured ones. This layer's mean shift is negative from the blank and positive from the stack with no layer, so the calculation doesn't show which way it moves a threshold.", "threshold_shift_of_all_cells_V": {"mean": -0.255, "standard_error": 0.076, "cells": 125, "mean_from_the_stack_with_no_layer": 0.014}, "r2SCAN": {"vacuum_step_hafnia_less_silica_eV": -1.314, "slab_gap_eV": 4.095, "highest_filled_state_shares": {"O": 0.95, "Si": 0.02, "Hf": 0.01, "Ta": 0.0, "Y": 0.01}, "lowest_empty_state_shares": {"O": 0.34, "Si": 0.01, "Hf": 0.03, "Ta": 0.59, "Y": 0.03}, "threshold_shift_V": -0.187, "largest_force_left_eV_per_angstrom": 0.098, "dopants": {"Ta": {"effective_coordination_number": 4.82, "oxygen_bond_angstrom": 1.942, "share_of_its_oxygens_on_Si": 0.42, "share_of_its_oxygens_on_Hf": 0.37}, "Y": {"effective_coordination_number": 5.53, "oxygen_bond_angstrom": 2.258, "share_of_its_oxygens_on_Si": 0.28, "share_of_its_oxygens_on_Hf": 0.6}}, "Si_O_Si_bridges": 41, "oxygens_on_one_Si": 14, "O_O_bonds": 0}, "structure_from_the_learned_potentials": {"cell_angstrom": [10.5, 10.5, 29.0], "elements": "O Si O O O O Si O O O Si O O O Si O O Si O Si O Si O O O Si O Si Si O Si Si O O O O Si O O O O O Si O O O O O Si Si Si Si O O O O O O O O Si O O Si Si Si O O Si O Si O O Hf O Hf Hf Hf Hf O Hf O Hf Hf O O Hf O Hf O Hf O Hf O O Hf O O O Hf O Hf O O O O O O O O O O Hf O O O O O O O O O O O Hf Hf Hf O Hf O O Hf O O O O Hf O Hf O Hf O O O O Ta O O O O Y Y Ta Y O O O Ta O Y Ta O O O O O O O", "tags": "010100001001101001000101011101000010001111011110110101011011111010010011112211221221121212112222111112212221122121222111122212211112121112222121111111111111111111111111", "positions_angstrom": [[2.121, 7.28, 5.04], [6.876, 8.99, 9.648], [10.264, 1.556, 7.775], [4.346, 1.17, 13.602], [2.691, 8.242, 7.529], [8.355, 8.876, 6.594], [4.831, 10.38, 5.923], [0.05, 10.174, 5.814], [5.983, 2.04, 11.696], [6.27, 8.581, 8.162], [0.687, 0.964, 6.551], [3.212, 8.959, 11.759], [1.788, 2.496, 9.357], [10.127, 7.461, 5.411], [9.937, 0.618, 11.755], [0.096, 8.623, 7.826], [5.405, 4.219, 6.189], [4.406, 5.878, 9.744], [1.073, 3.748, 7.379], [0.381, 2.865, 8.534], [3.674, 9.359, 5.345], [10.322, 3.524, 11.157], [3.021, 3.514, 5.516], [8.345, 8.232, 9.817], [0.8, 4.905, 5.056], [2.644, 3.126, 16.977], [5.942, 4.558, 18.26], [4.522, 2.304, 12.452], [0.868, 6.426, 5.623], [3.305, 4.688, 9.809], [1.425, 3.586, 5.804], [3.498, 0.993, 8.146], [4.831, 1.484, 5.449], [4.603, 10.494, 7.516], [7.122, 0.046, 10.16], [6.742, 6.724, 6.432], [9.913, 8.779, 6.364], [4.023, 2.496, 7.748], [3.481, 10.421, 9.568], [1.298, 4.203, 11.31], [8.412, 1.212, 12.049], [9.197, 4.08, 12.095], [6.857, 8.356, 6.676], [3.68, 7.356, 9.705], [9.621, 8.572, 14.534], [9.888, 3.599, 9.555], [5.319, 5.645, 11.087], [1.055, 6.288, 7.242], [9.086, 7.507, 13.341], [5.218, 5.302, 12.673], [1.317, 7.613, 8.132], [9.906, 8.332, 10.427], [0.813, 2.128, 5.401], [10.122, 9.946, 10.657], [2.126, 0.716, 7.294], [3.368, 2.396, 11.324], [4.512, 6.546, 13.455], [6.137, 9.443, 5.68], [4.569, 3.848, 12.984], [0.735, 7.555, 9.741], [3.932, 8.951, 10.322], [0.215, 1.949, 11.388], [9.819, 7.687, 11.923], [5.452, 5.758, 6.803], [6.908, 0.676, 11.656], [3.242, 7.932, 6.011], [4.287, 6.706, 6.196], [5.557, 8.724, 10.563], [4.372, 2.923, 6.205], [5.309, 5.519, 8.409], [2.492, 3.464, 10.479], [6.642, 5.244, 13.483], [4.39, 9.82, 20.239], [6.158, 3.237, 19.825], [2.604, 3.448, 21.939], [4.355, 4.862, 22.425], [4.355, 5.975, 18.726], [9.543, 3.29, 19.84], [4.354, 10.11, 22.439], [6.109, 5.974, 22.145], [6.138, 8.464, 19.83], [9.603, 3.445, 21.943], [0.854, 4.86, 22.425], [0.884, 5.869, 18.518], [4.431, 2.02, 19.937], [2.604, 0.722, 22.143], [9.609, 8.583, 19.834], [4.353, 8.736, 23.91], [2.589, 8.494, 19.819], [7.851, 3.487, 23.898], [4.444, 0.494, 18.421], [1.224, 2.73, 16.382], [9.605, 2.194, 23.527], [2.604, 8.696, 21.955], [4.351, 3.49, 23.896], [0.856, 10.108, 22.439], [1.728, 7.633, 15.087], [5.823, 7.204, 18.237], [0.907, 9.824, 20.258], [9.821, 3.461, 16.494], [4.322, 7.303, 20.215], [7.856, 4.86, 22.428], [0.854, 6.294, 23.956], [7.832, 9.862, 20.346], [4.355, 1.051, 23.955], [6.102, 3.45, 21.941], [6.102, 8.698, 21.955], [9.354, 2.096, 17.948], [7.825, 4.521, 20.283], [0.855, 1.05, 23.957], [0.857, 3.489, 23.896], [7.998, 7.407, 19.592], [2.605, 7.441, 23.534], [2.865, 1.891, 18.046], [7.86, 6.294, 23.959], [9.604, 0.717, 22.148], [6.107, 0.723, 22.145], [0.915, 4.64, 20.242], [7.965, 4.187, 16.045], [0.28, 10.486, 16.13], [0.742, 7.319, 19.918], [9.606, 5.972, 22.141], [9.603, 8.694, 21.954], [4.355, 6.295, 23.954], [5.925, 3.602, 16.355], [7.853, 10.108, 22.441], [6.105, 2.198, 23.526], [6.258, 2.059, 17.973], [2.622, 3.101, 19.91], [7.865, 2.014, 20.074], [2.764, 9.797, 18.28], [2.606, 2.199, 23.524], [2.539, 4.351, 18.151], [2.603, 5.974, 22.14], [0.839, 2.147, 19.805], [7.709, 7.224, 15.969], [7.829, 0.642, 18.622], [7.855, 1.049, 23.96], [9.606, 7.44, 23.534], [0.855, 8.736, 23.91], [6.106, 7.443, 23.536], [4.293, 4.576, 20.261], [7.85, 8.734, 23.912], [9.431, 9.946, 18.378], [6.21, 9.921, 18.395], [9.517, 0.178, 14.891], [10.176, 7.339, 17.523], [9.679, 6.186, 14.127], [2.64, 6.938, 18.281], [0.484, 5.282, 16.271], [3.367, 8.347, 13.739], [7.967, 3.458, 13.654], [6.331, 7.007, 14.765], [7.7, 6.089, 17.827], [7.495, 7.616, 13.294], [9.632, 4.648, 18.301], [7.674, 0.014, 15.484], [0.092, 7.058, 15.631], [5.325, 8.696, 14.821], [0.878, 0.551, 18.211], [5.826, 0.363, 14.785], [4.776, 0.413, 16.317], [6.397, 2.262, 14.851], [10.416, 0.105, 13.208], [3.942, 3.383, 16.125], [9.401, 2.161, 14.898], [6.481, 10.308, 12.936], [5.615, 5.596, 15.908]]}, "structure_after_r2SCAN": {"cell_angstrom": [10.5, 10.5, 29.0], "elements": "O Si O O O O Si O O O Si O O O Si O O Si O Si O Si O O O Si O Si Si O Si Si O O O O Si O O O O O Si O O O O O Si Si Si Si O O O O O O O O Si O O Si Si Si O O Si O Si O O Hf O Hf Hf Hf Hf O Hf O Hf Hf O O Hf O Hf O Hf O Hf O O Hf O O O Hf O Hf O O O O O O O O O O Hf O O O O O O O O O O O Hf Hf Hf O Hf O O Hf O O O O Hf O Hf O Hf O O O O Ta O O O O Y Y Ta Y O O O Ta O Y Ta O O O O O O O", "tags": "010100001001101001000101011101000010001111011110110101011011111010010011112211221221121212112222111112212221122121222111122212211112121112222121111111111111111111111111", "positions_angstrom": [[2.121, 7.28, 5.04], [6.878, 9.048, 9.612], [10.264, 1.556, 7.775], [4.486, 1.037, 13.294], [2.691, 8.242, 7.529], [8.355, 8.876, 6.594], [4.831, 10.38, 5.923], [0.05, 10.174, 5.814], [6.171, 2.186, 11.662], [6.27, 8.581, 8.162], [0.687, 0.964, 6.551], [3.212, 8.984, 11.731], [1.811, 2.479, 9.314], [10.127, 7.461, 5.411], [10.049, 0.704, 11.556], [0.096, 8.623, 7.826], [5.405, 4.219, 6.189], [4.387, 5.903, 9.7], [1.073, 3.748, 7.379], [0.381, 2.865, 8.534], [3.674, 9.359, 5.345], [10.524, 3.561, 11.205], [3.021, 3.514, 5.516], [8.367, 8.342, 9.743], [0.8, 4.905, 5.056], [2.725, 3.165, 16.554], [6.104, 4.587, 17.929], [4.619, 2.304, 12.291], [0.868, 6.426, 5.623], [3.257, 4.749, 9.615], [1.425, 3.586, 5.804], [3.498, 0.993, 8.146], [4.831, 1.484, 5.449], [4.603, 10.494, 7.516], [7.092, 0.138, 10.007], [6.742, 6.724, 6.432], [9.913, 8.779, 6.364], [4.023, 2.496, 7.748], [3.488, 10.44, 9.559], [1.507, 4.215, 11.307], [8.576, 1.462, 11.607], [9.435, 4.199, 12.134], [6.857, 8.356, 6.676], [3.734, 7.404, 9.69], [9.432, 8.655, 14.404], [9.976, 3.596, 9.628], [5.248, 5.587, 11.054], [1.055, 6.288, 7.242], [9.029, 7.588, 13.165], [5.107, 5.278, 12.638], [1.317, 7.613, 8.132], [9.944, 8.455, 10.296], [0.813, 2.128, 5.401], [10.23, 10.074, 10.411], [2.126, 0.716, 7.294], [3.608, 2.418, 11.038], [4.434, 6.551, 13.376], [6.137, 9.443, 5.68], [4.476, 3.806, 12.92], [0.776, 7.585, 9.728], [3.959, 8.989, 10.311], [0.464, 1.998, 11.472], [9.811, 7.908, 11.814], [5.452, 5.758, 6.803], [7.088, 0.813, 11.483], [3.242, 7.932, 6.011], [4.287, 6.706, 6.196], [5.59, 8.802, 10.577], [4.372, 2.923, 6.205], [5.309, 5.519, 8.409], [2.596, 3.477, 10.345], [6.536, 5.167, 13.446], [4.479, 9.884, 19.865], [6.252, 3.238, 19.436], [2.717, 3.5, 21.522], [4.468, 4.914, 22.008], [4.511, 6.038, 18.228], [9.63, 3.242, 19.44], [4.467, 10.161, 22.021], [6.222, 6.026, 21.728], [6.252, 8.527, 19.446], [9.716, 3.496, 21.526], [0.967, 4.912, 22.008], [1.017, 5.898, 18.176], [4.506, 2.077, 19.564], [2.717, 0.774, 21.725], [9.733, 8.604, 19.408], [4.466, 8.788, 23.493], [2.702, 8.506, 19.42], [7.963, 3.539, 23.481], [4.497, 0.547, 18.082], [1.312, 2.848, 15.905], [9.718, 2.246, 23.11], [2.716, 8.748, 21.538], [4.464, 3.542, 23.479], [0.968, 10.16, 22.021], [1.619, 7.836, 14.941], [6.042, 7.239, 17.894], [0.984, 9.874, 19.843], [9.901, 3.512, 16.096], [4.436, 7.364, 19.75], [7.969, 4.912, 22.011], [0.967, 6.346, 23.539], [7.947, 9.93, 19.894], [4.468, 1.103, 23.538], [6.214, 3.502, 21.524], [6.215, 8.749, 21.538], [9.485, 2.102, 17.51], [7.946, 4.567, 19.854], [0.968, 1.102, 23.54], [0.97, 3.54, 23.479], [8.09, 7.439, 19.41], [2.718, 7.493, 23.117], [2.912, 1.944, 17.653], [7.973, 6.346, 23.542], [9.717, 0.769, 21.73], [6.219, 0.774, 21.728], [1.081, 4.691, 19.851], [8.016, 4.2, 15.681], [0.437, 10.57, 15.752], [0.898, 7.358, 19.579], [9.719, 6.024, 21.724], [9.715, 8.746, 21.536], [4.467, 6.347, 23.537], [6.008, 3.661, 16.053], [7.966, 10.16, 22.023], [6.218, 2.25, 23.108], [6.271, 2.106, 17.564], [2.723, 3.188, 19.491], [7.951, 2.034, 19.574], [2.849, 9.831, 17.902], [2.718, 2.25, 23.107], [2.633, 4.396, 17.708], [2.716, 6.026, 21.723], [0.936, 2.199, 19.428], [7.813, 7.07, 15.744], [7.911, 0.627, 18.076], [7.968, 1.101, 23.543], [9.719, 7.492, 23.117], [0.968, 8.787, 23.493], [6.219, 7.495, 23.119], [4.38, 4.656, 19.817], [7.963, 8.786, 23.495], [9.533, 9.953, 17.929], [6.25, 9.968, 18.003], [9.506, 0.204, 14.714], [10.094, 7.333, 17.386], [9.743, 6.307, 13.881], [2.743, 6.977, 17.867], [0.527, 5.403, 15.977], [3.366, 8.404, 13.697], [7.931, 3.395, 13.309], [6.352, 6.983, 14.643], [7.913, 6.048, 17.747], [7.441, 7.503, 13.069], [9.787, 4.606, 17.944], [7.715, 0.138, 15.604], [0.009, 7.156, 15.438], [5.458, 8.726, 14.618], [0.971, 0.591, 17.86], [5.928, 0.368, 14.603], [4.737, 0.412, 15.994], [6.436, 2.242, 14.612], [10.274, 0.038, 12.987], [4.053, 3.355, 15.735], [9.384, 2.156, 14.566], [6.931, 10.454, 12.842], [5.442, 5.707, 15.809]]}, "run_times": ["melt and quench of 2 cells with the learned potential PET-MAD, 64 runs (168 atoms): 2,266 to 6,217 s each on 4 vCPUs (AMD EPYC, Intel Xeon).", "r²SCAN relaxation, 128 runs (168 atoms): 132 to 744 s each on 16 vCPUs (AMD EPYC, Intel Xeon).", "HSE06 single point, 4 runs (168 atoms): 416 to 631 s each on 16 vCPUs (AMD EPYC)."]}